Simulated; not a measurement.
{"formula": "C13H14Cl2N4OZn", "space_group": "P2/c", "property": "Bader charges", "method": {"name": "r²SCAN+rVV10, with Bader's analysis of the density", "program": "our DFT code", "known_error": "In our tests on over 100 crystals, our DFT code's and VASP's mean charges of an element differed by 0.01 e in the median, and by about 0.3 e at most, in perchlorates, where our DFT code's match a calculation with all the electrons."}, "notes": ["Sites are numbered by element in the order of the structure's list, and are given only where an element's atoms differ by 0.05 e or more.", "A Bader charge is not an oxidation state: in a salt it's usually smaller, and in an alloy it also counts how the atoms share the space.", "Our own script averages the atoms' charges, and gives any maximum of the density on a bond between two like atoms of a non-metal or metalloid to those atoms.", "The remaining notes are on the crystal's structure and ground state.", "The gap in r²SCAN+rVV10 is typically 20 to 30% too narrow, by our tests."], "values": {"mean_charges_e": {"Zn": 1.2, "C": 0.37, "O": -1.3, "N": -1.34, "H": 0.14, "Cl": -0.68}, "charges_of_unlike_sites_e": {"C1": 1.98, "C2": 0.53, "C3": 0.53, "C4": 0.0, "C5": 0.39, "C6": -0.01, "C7": -0.04, "N1": -1.36, "N2": -1.31, "H1": 0.12, "H2": 0.09, "H3": 0.1, "H4": 0.07, "H5": 0.09, "H6": 0.49, "H7": 0.06}, "mean_basin_volumes_Å3": {"Zn": 12.2, "C": 9.4, "O": 16.5, "N": 13.7, "H": 5.7, "Cl": 32.1}}, "structure": {"cell": {"a": 12.149, "b": 4.562, "c": 15.003, "beta": 122.18}, "sites": [["Zn", "2e", 0, 0.0278, 0.25], ["C", "2f", 0.5, 0.3362, 0.25], ["C", "4g", 0.1724, 0.367, 0.4446], ["C", "4g", 0.242, 0.3596, 0.3283], ["C", "4g", 0.2688, 0.4346, 0.0104], ["C", "4g", 0.2724, 0.3248, 0.1067], ["C", "4g", 0.3402, 0.4423, 0.8889], ["C", "4g", 0.3528, 0.3362, 0.9807], ["O", "2f", 0.5, 0.6099, 0.25], ["N", "4g", 0.1585, 0.2689, 0.3551], ["N", "4g", 0.3916, 0.18, 0.1835], ["H", "4g", 0.1027, 0.2855, 0.4629], ["H", "4g", 0.1923, 0.1703, 0.0823], ["H", "4g", 0.2268, 0.2686, 0.2561], ["H", "4g", 0.2532, 0.4913, 0.6433], ["H", "4g", 0.4039, 0.3702, 0.8631], ["H", "4g", 0.3978, -0.0423, 0.1868], ["H", "4g", 0.4279, 0.1778, 0.0295], ["Cl", "4g", 0.0599, 0.1756, 0.6463]], "relaxed_in": "r²SCAN+rVV10", "starting_structure": "a measured one from the Crystallography Open Database"}, "ground_state": {"method": "r²SCAN+rVV10", "program": "our DFT code", "energy_above_hull_meV_per_atom": 174, "magnetic_order": "none"}, "notes_on_the_results": {"notes": ["The remaining notes are on the crystal's structure and ground state.", "Its volume ends 5% smaller than in the measured structure from which it began. The calculation leaves out thermal and zero-point expansion."]}, "run_times": {"this_property": ["Our DFT code, r²SCAN+rVV10 single point with Bader charges (70 atoms, 60 k-points): 46 s on 16 vCPUs (AMD EPYC)."]}}